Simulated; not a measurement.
{"formula": "Sn4SeS3", "space_group": "Pm", "property": "lattice thermal conductivity", "of": {"temperature_K": 600}, "method": {"name": "the phonons' Boltzmann equation with three-phonon, four-phonon and isotope scattering, and wave-like tunnelling between branches, on forces from r²SCAN+rVV10", "program": "The DFT code, phono3py 4.13 and FourPhonon 1.3, with our own scripts for the force constants", "known_error": "In our tests near 300 K, some in PBEsol, crystals that were too anharmonic for this method or had imaginary modes came out at 0.3 to 4 times the measured value."}, "notes": ["Se and S are ordered here on sites with like surroundings, over which a real sample may mix them at random. The conductivity is the ordered model's. Scattering by disorder is left out, so the disordered alloy's may be several times lower, above all where it mixes unlike masses.", "An element's sites are numbered in the order in which the structure lists them.", "Wavevectors q are in the reciprocal axes of the conventional cell.", "The values leave out spin–orbit coupling."], "caution": "Some of these results are doubtful; see the notes after them.", "structure": {"cell": {"a": 4.498, "b": 3.996, "c": 11.243, "beta": 90.02}, "sites": [["Sn", "1a", 0, 0, 0], ["Sn", "1a", 0.2268, 0, 0.5114], ["Sn", "1b", 0.4645, 0.5, 0.2675], ["Sn", "1b", 0.7296, 0.5, 0.7713], ["Se", "1a", 0.8785, 0, 0.2418], ["S", "1a", 0.3499, 0, 0.7413], ["S", "1b", 0.3758, 0.5, 0.0357], ["S", "1b", 0.8476, 0.5, 0.543]], "relaxed_in": "r²SCAN+rVV10", "starting_structure": "a calculated one from the Open Quantum Materials Database"}, "values": {"conductivity_W_per_m_K": null}, "ground_state": {"method": "r²SCAN+rVV10", "program": "dft", "energy_above_hull_meV_per_atom": 4, "magnetic_order": "none"}, "notes_on_the_results": {"notes": ["The conductivity isn't settled, since in displacements as large as thermal motion's at 600 K the cubic forces are 30.7% of the harmonic ones, and we trust force constants of the lattice at rest only up to 30%. Its phonons' widths are on average 5.2% of their frequencies. The fitted force constants give no imaginary phonon.", "The solution itself came to 0.99 W/(m K), as a mean over directions. That and the figures below may be far off, and count as no values. In our tests, crystals that were too anharmonic mostly came out at 0.4 to 0.9 times their measured conductivities, but CuI at 4 times. The force constants were fitted to the forces in 178 randomly displaced supercells, with Born charges found by perturbation theory with r²SCAN.", "By direction, the solution came to 0.78 W/(m K) along a, 1.62 along b and 0.56 along c. The lowest isn't settled, since much of it is tunnelling between modes, which this method overestimates across weakly bound layers or chains.", "The heat capacity is 1.62 MJ/(m³ K). In displacements as large as classical thermal motion's, the cubic forces are 31% of the harmonic ones. The strongest bonds set that figure, which says little of a loosely held atom. Over all the modes, most of which carry little heat, the phonons' widths are on average 5.2% of their frequencies. Four-phonon collisions make 18% of the scattering of those that carry the heat.", "Half of the heat is carried by phonons below 37 cm⁻¹, and nine tenths below 98, in a spectrum that reaches 292 and whose widest gap runs from 117 to 132. Half is carried by free paths of over 8.0 nm, in modes that hold 1.4% of the heat capacity. Half is carried by phonons that are faster than 1.6 km/s, and half by those that live longer than 4.3 ps. These medians follow whichever modes still carry the heat, so more scattering can raise them.", "By frequency, in steps of 20 cm⁻¹ from zero, the shares of the heat are 24, 29, 17, 14, 6, 2, 0, 1, 1 and 2%, with 3% above 200. By branch, counted from the lowest at each wavevector, the first 6 carry 20, 19, 20, 4, 7 and 6%, and the other 18 together 24%.", "These are the 8 modes with the largest shares of the heat on this mesh of 1,275 wavevectors, each with its number of equivalent wavevectors, its frequency, speed and lifetime, and their joint share: branch 3 at q = (0, 1/17, 0), ×2, 19 cm⁻¹, 3.8 km/s, 38 ps, 3.6%; branch 3 at q = (1/15, 1/17, 0), ×4, 27 cm⁻¹, 3.8 km/s, 14 ps, 2.4%; branch 3 at q = (1/15, 0, 0), ×2, 14 cm⁻¹, 2.7 km/s, 45 ps, 2.1%; branch 2 at q = (0, 1/17, 0), ×2, 12 cm⁻¹, 2.5 km/s, 49 ps, 2.1%; branch 2 at q = (1/15, 0, 0), ×2, 13 cm⁻¹, 2.5 km/s, 38 ps, 1.5%; branch 2 at q = (0, 1/17, 1/5), ×4, 17 cm⁻¹, 2.1 km/s, 24 ps, 1.3%; branch 3 at q = (0, 0, 1/5), ×2, 19 cm⁻¹, 3.0 km/s, 17 ps, 1.3%; branch 3 at q = (0, 1/17, 1/5), ×4, 26 cm⁻¹, 3.3 km/s, 9.3 ps, 1.3%. The modes nearest Γ also stand for the longer waves that the mesh misses, so their shares, and those of the lowest frequencies, depend on the mesh. The four-phonon rates are sampled at random, so the lifetime and share of a mode that is scattered mostly that way can be far off.", "It would be 21% higher without four-phonon scattering, 1% higher with one isotope of each element, and 2% lower by relaxation times, which treat every collision as resisting the flow. Tunnelling between modes gives 15% of it, or 0.15 W/(m K), which is left out of the shares of the heat above. Our own correction for the longest sound waves, which phono3py's mesh samples poorly, gives 9% of the conductivity. In grains of 100 nm, whose walls scatter every phonon, it is 0.84 W/(m K), or 85% as much. That includes 0.15 W/(m K) of tunnelling, which was calculated again with the walls' scattering added to the modes' widths. Of the heat in those grains, tunnelling aside, half is carried below 44 cm⁻¹ and nine tenths below 105, and the lowest three branches carry 52%. Tunnelling isn't calculated again for the mean values without four-phonon scattering and with one isotope of each element, but is held at 0.15 W/(m K).", "By the fitted force constants, the lowest optical mode at Γ is 39 cm⁻¹, moving the atoms mostly along a, with 81% of its kinetic energy on Sn (25% on Sn2 and 21% on Sn3) and 11% on S; and the lowest mode of the waves that double the cell, at q = (0, 0, 1/2), is 26 cm⁻¹, moving the atoms mostly along a, with 74% of its kinetic energy on Sn (33% on Sn1 and 29% on Sn3), 16% on Se and 10% on S. Under 40 cm⁻¹ the fit can be off by tens of cm⁻¹, and can hide a weak instability. A mode can be low because its atoms are heavy, so these shares needn't show which atom is held most loosely.", "At 600 K its phonons are strongly damped. Heat then also shifts their frequencies, which is left out, and can change the value by a third or more.", "A separate calculation of its harmonic spectrum, by frozen waves, found no imaginary mode at its own wavevectors.", "The remaining notes are on the crystal's structure and ground state.", "At its size, the gap in r²SCAN+rVV10 is typically 20 to 40% too narrow, by our tests, and can be under half the real one."]}, "run_times": {"this_property": ["Drawing of randomly displaced supercells: 1 s on 4 vCPUs (Intel Xeon).", "r²SCAN+rVV10 single point, 144 runs: from 5 s (32 atoms, 2×2×2 k-mesh) to 20 s (40 atoms, 18 k-points) on 16 vCPUs (AMD EPYC), summing to 25 min.", "r²SCAN+rVV10 single point, 38 runs (24 atoms, 12 k-points): 12 to 22 s each on 4 vCPUs (AMD EPYC), summing to 11 min.", "r²SCAN DFPT permittivity and Born charges with their ground state (8 atoms, 100 k-points, 440-point k-mesh for the density and further k-points of its own for the field's response): 1.9 min on 16 vCPUs (AMD EPYC).", "phono3py and FourPhonon, phonon Boltzmann transport with three-phonon scattering and randomly sampled four-phonon processes, after a fit of force constants to given forces (8 atoms, 1,275 three-phonon q-points): 6.9 min on 16 vCPUs (AMD EPYC).", "Together these used 9.7 vCPU-hours."]}}